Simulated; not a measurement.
{"formula": "AcMgOsO6", "space_group": "P312", "property": "Mössbauer parameters", "of": {"nucleus": "189Os"}, "method": {"name": "r²SCAN", "program": "dft", "known_error": "These runs use the DFT code's usual PAW data, as the ground state did."}, "notes": ["The parameters are for atoms at rest. Velocities are for the γ ray of 36.2 keV. The coupling is eQVzz, for the ground level's tabulated quadrupole moment Q of +860 mb (Stone, IAEA, INDC(NDS)-0833, 2021).", "The hyperfine field rests on the calculated magnetic order, leaves out its orbital and dipolar parts, which can be as large, and isn't given as a value. It has hardly been tested at this nucleus, and may be several times off.", "The isomer shift is against a source of ¹⁸⁹Ir, from the density at the nucleus by a straight line that is fitted to the measured shifts of 5 sites. So few sites, none of them in an alloy, make the known error itself unsure, and three of them are complex ions, which we calculated in salts of our own choice. We haven't compared this nucleus's calculated couplings with measured ones.", "Spin–orbit coupling is left out, which can move the gradients at and beside Os. In our tests it moved some heavy elements' by next to nothing, and Bi's in Bi₂Se₃ by over half.", "The gradients are those of the magnetic state, whose order, uneven filling of the orbitals or slight distortion can give a site a gradient or an asymmetry that the structure's symmetry forbids.", "The gradient at Os depends on how its open d shell is filled, which spin–orbit coupling, left out here, can change. In our tests on four salts of Fe with nearly degenerate d orbitals, the splittings were mostly 1.6 to 3 times too large.", "The remaining notes are on the crystal's structure and ground state.", "The magnetic orders were compared without spin–orbit coupling, which is strong on Os, and can change which is lowest.", "r²SCAN can choose the wrong magnetic order, or give one to a crystal that really has none."], "caution": "The crystal's structure or ground state is in some doubt; see the notes after the results.", "structure": {"cell": {"a": 5.234, "c": 5.278}, "sites": [["Mg", "1a", 0, 0, 0], ["Ac", "1d", "1/3", "2/3", 0.5], ["Os", "1e", "2/3", "1/3", 0], ["O", "6l", 0.357, 0.0562, 0.7961]], "relaxed_in": "r²SCAN", "starting_structure": "a calculated one from the Alexandria database"}, "values": {"sites": {"Os": {"isomer_shift_mm_per_s": -1.87, "quadrupole_coupling_mm_per_s": -21.16, "Vzz_1e21_V_per_m2": -29.7, "asymmetry": 0, "Vzz_axis": "along c", "contact_hyperfine_field_T": null}}}, "ground_state": {"method": "r²SCAN", "program": "dft", "energy_above_hull_meV_per_atom": 9, "magnetic_order": "antiferromagnetic", "kind_of_order_is_decided_in_this_method": false}, "notes_on_the_results": {"notes": ["At Os the calculation gives a contact hyperfine field of size 38.0 T.", "By Löwdin's projections in the DFT code, Os's d orbitals hold 5.45 electrons, and dxy + dx²−y² − (dxz + dyz)/2 − dz² is −0.26, with z along the axis of Vzz. These counts move charge from anions to cations, so they compare only between sites with like neighbours, and to about 0.03 electron. A positive imbalance makes Vzz more positive, but uneven p orbitals, which aren't counted, often outweigh it.", "The remaining notes are on the crystal's structure and ground state.", "The magnetic order is undecided, since the lowest states are too close to rank with confidence.", "The Os ions lie on a symmetry axis and, by a rough count from the net moment, may have their d level partly filled. Uniform strains that split it led to no clearly lower state, but no run started from a Jahn–Teller distortion that alternates from ion to ion. So r²SCAN could have missed a gap that needs such a distortion, or an order of the orbitals or charges.", "Without a U, the gap in r²SCAN of a compound with moments on an open d shell can be several times too narrow."]}, "run_times": {"this_property": ["r²SCAN single point with electric field gradients (18 atoms, 864 k-points, spin-polarised): 61 s on 16 vCPUs (Intel Xeon).", "r²SCAN single point with electric field gradients on a coarser k-mesh as a check (18 atoms, 500 k-points, spin-polarised): 3.3 min on 4 vCPUs (Intel Xeon).", "r²SCAN single point (18 atoms, 500 k-points, spin-polarised): 20 s on 16 vCPUs (AMD EPYC).", "Together these used 35 vCPU-minutes."]}}